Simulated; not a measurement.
{"formula": "UTeS", "space_group": "Pnma", "property": "surface energy and work function", "of": {"face": "(1 0 0)", "termination": "Te, with S at 0.93 Å beneath it as cut"}, "method": {"name": "r²SCAN on a slab", "program": "dft", "known_error": "In our r²SCAN tests on four faces of Fe and Ni, work functions were 0.25 to 1.0 eV too low, and Fe's mean surface energy matched measurement; other magnets' are untested."}, "notes": ["The slab was started in the crystal's magnetic order, and no other was tried at the face.", "Its f electrons can settle in other orbitals than the crystal's, which isn't checked directly. In our tests that moved a metal's surface energy by about 0.1 J/m², and made an oxide's far too high.", "The surface stress is rough: in our test on one face of a metal, it went from 0.8 to 1.9 N/m with the mesh and the thickness.", "The moments are sizes, for each element's outermost atoms, however deep those lie. Each is within a sphere whose radius is about 0.4 of its atom's shortest bond, so a change in that bond at the face changes the value by that alone.", "The cut breaks 10.4 U–Te (3.30 Å) and 5.2 U–S (2.80 Å) bonds per nm², for the two new faces together.", "The slab is bare and stoichiometric. A learned potential (PET-OMat) chose its cut and starting positions, from which r²SCAN relaxed it. A reconstruction may have been missed, and no other thickness was tried.", "The values leave out spin–orbit coupling.", "The remaining notes are on the crystal's structure and ground state.", "A partly filled 5f shell has several states in r²SCAN, and a calculation can end in one that is up to 0.1 eV per atom above the lowest, with another gap and another ranking of the magnetic orders. In our tests, r²SCAN's volumes for metals with moments on uranium ran from 4% too small to 7% too large.", "DFT can miss strong correlation in the 5f bands of uranium, so the real states at the Fermi level may be quite different.", "r²SCAN can give a metal moments that are too large, or that the real one lacks, and can choose the wrong order."], "caution": "Some of these results are doubtful; see the notes after them.", "values": {"surface_energy_J_per_m2": 0.66, "work_function_eV": 5.27, "tensile_surface_stress_averaged_over_directions_N_per_m": 2.1, "outer_atoms_move_out_from_slab_middle_A": {"Te": -0.02}, "moment_within_spheres_of_topmost_atoms_μB": {"U": 2.06}, "their_moment_within_spheres_in_the_crystal_μB": {"U": 1.99}}, "structure": {"cell": {"a": 7.762, "b": 4.313, "c": 8.959}, "sites": [["U", "4c", 0.209, 0.25, 0.1217], ["Te", "4c", 0.4727, 0.25, 0.8377], ["S", "4c", 0.3533, 0.25, 0.4323]], "relaxed_in": "r²SCAN", "starting_structure": "a calculated one from the Materials Project", "slab": {"atoms": 24, "thickness_A": 15.5, "surface_cell": {"a": 4.31, "b": 8.96, "gamma": 90.0}}}, "ground_state": {"method": "r²SCAN", "program": "dft", "energy_above_hull_meV_per_atom": 0, "magnetic_order": "antiferromagnetic"}, "notes_on_the_results": {"notes": ["Those differ slightly, which adds to the error of any difference between the runs, and can by itself fail a check.", "Another cut of this face gives 0.72 J/m².", "The remaining notes are on the crystal's structure and ground state.", "The ground state's moments on uranium are the spins alone, without the orbital moments that spin–orbit coupling brings. The real moments on uranium, and their order, may be quite different, and in many such metals they vanish.", "The ground state's bands, in r²SCAN, touch or overlap only slightly, and that functional can close a real gap.", "Spin–orbit coupling takes the ground state's density of states at the Fermi level from 0.14 to 0.29 per eV per atom."]}, "run_times": {"this_property": ["The learned potential PET-OMat, first guess at the structure, which DFT may not use (12 atoms): 8 s on 4 vCPUs (Intel Xeon).", "The learned potential PET-OMat, screening and relaxations of candidate slabs, 3 runs (at most 96 atoms): from 32 s (1 face) to 2.5 min (14 faces) on 16 vCPUs, summing to 3.8 min.", "r²SCAN relaxation in a fixed cell, 3 runs (24 atoms, spin-polarised, cell with vacuum): from 3.9 min (45 k-points, 5 steps) to 4.8 min (36 k-points, 6 steps) on 16 vCPUs (AMD EPYC), summing to 13 min.", "r²SCAN single point, 7 runs (spin-polarised): from 77 s (12 atoms, 728 k-points) to 3.0 min (24 atoms, 65 k-points, cell with vacuum) on 16 vCPUs, summing to 16 min.", "r²SCAN relaxation in a fixed cell (24 atoms, 45 k-points, spin-polarised, cell with vacuum, 7 steps): 28 min on 16 vCPUs (AMD EPYC).", "Together these used 16 vCPU-hours.", "These runs were for 4 cuts of its faces together."]}}